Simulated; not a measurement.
{"formula": "K3Ag2MnBr9", "space_group": "P-3m1", "property": "relaxed structure and formation energy", "method": {"name": "r²SCAN+U+rVV10 (U = 1.7 eV on Mn)", "program": "dft", "known_error": "On oxides and halides with a U in our tests, it missed measured formation enthalpies by 0.03 eV per atom and volumes by 2% on average. Its competing phases and elements may have used any of our builds. Put on one zero, their energies agreed within 0.13 meV per atom in nine of ten, but about one magnetic run in fifty ended in another state."}, "notes": ["A learned potential took the relaxation's first steps, and DFT finished it. No distortion of lower symmetry was looked for, except any that an order of spins or orbitals brings, so the crystal may be unstable against one.", "The hull is built from a list of measured and predicted phases of these elements, in the same method. Most of those were relaxed by a learned potential and then loosely by DFT, which in a few left the potential's cell as it was.", "The energies of the metals with a U, and of O₂, F₂ and Cl₂, each have a shift that is fitted to measured formation enthalpies.", "The states at the Fermi level are averaged over about 0.1 eV.", "A label such as K1 counts that element's sites, in the structure's order.", "The formation energy is relative to bcc K, fcc Ag, Mn's fitted energy and solid Br₂.", "Our list of phases has no other structure of this formula, so none was compared.", "r²SCAN+U+rVV10 can choose the wrong magnetic order, or give one to a crystal that really has none."], "caution": "Some of these results are doubtful; see the notes after them.", "structure": {"cell": {"a": 7.479, "c": 9.215}, "sites": [["K", "1a", 0, 0, 0], ["K", "2d", "1/3", "2/3", 0.33], ["Ag", "2d", "1/3", "2/3", 0.8331], ["Mn", "1b", 0, 0, 0.5], ["Br", "3e", 0.5, 0, 0], ["Br", "6i", 0.1637, 0.8363, 0.6619]], "relaxed_in": "r²SCAN+U+rVV10 (U = 1.7 eV on Mn)", "before_relaxation": {"source": "a calculated one from the Alexandria database", "space_group": "P-3m1", "cell": {"a": 7.615, "c": 9.32}, "sites": [["K", "1a", 0, 0, 0], ["K", "2d", "1/3", "2/3", 0.3034], ["Ag", "2d", "1/3", "2/3", 0.8282], ["Mn", "1b", 0, 0, 0.5], ["Br", "3e", 0.5, 0, 0], ["Br", "6i", 0.158, 0.842, 0.6573]]}}, "values": {"formation_energy_eV_per_atom": -1.159, "energy_above_hull_meV_per_atom": 40, "band_gap_eV": 0.0, "states_at_fermi_level_per_eV_per_atom": 0.26, "unenhanced_sommerfeld_coefficient_mJ_per_K2_per_mol_of_atoms": 0.61, "density_g_per_cm3": 4.12, "volume_Å3_per_atom": 29.76, "magnetic_order": "antiferromagnetic", "kind_of_order_is_decided_in_this_method": true, "net_moment_μB_per_formula_unit": 0.0, "dimensions_of_bonding": 3, "is_polar": false, "nearest_neighbours_Å": {"Mn–Br": 2.59, "Ag–Br": 2.65, "K–Br": 3.73}, "neighbours": {"K1": "12 Br (6 at 3.74 and 6 at 3.77 Å) [KBr₁₂ cuboctahedron]", "K2": "12 Br (3 at 3.73, 6 at 3.74 and 3 at 3.77 Å) [KBr₁₂ cuboctahedron]", "Ag": "6 Br (3 at 2.65 and 3 at 2.70 Å) [AgBr₆ octahedron]", "Mn": "6 Br at 2.59 Å [MnBr₆ octahedron]", "Br1": "2 Ag at 2.65 Å (180° apart) and 4 K (2 at 3.73 and 2 at 3.74 Å)", "Br2": "1 Mn at 2.59 Å, 1 Ag at 2.70 Å (Mn–Br–Ag 179°) and 4 K (2 at 3.74 and 2 at 3.77 Å)"}, "lowest_mixture_of_other_formulas": [{"formula": "KAgBr3", "space_group": "Pnma", "share_of_atoms": 0.667, "formation_energy_eV_per_atom": -1.013, "structure_is_from": "Alexandria"}, {"formula": "KMnBr3", "space_group": "Pnma", "share_of_atoms": 0.333, "formation_energy_eV_per_atom": -1.572, "structure_is_from": "the Materials Project"}], "energy_above_that_mixture_meV_per_atom": 40}, "notes_on_the_results": {"notes": ["Through its 6 Br, Ag shares corners with 3 Ag (Ag–Br–Ag 180°) and 3 Mn. Through its 6 Br, Mn shares corners with 6 Ag. That count leaves out K.", "Occupations of the d shells' natural orbitals, out of 1 for each spin, with U = 1.7 eV on Mn: Mn, majority 1.00 × 3, 0.94 × 2 and minority 0.14 × 2, 0.04 × 3.", "The electrons with a U may settle in several states, and this is the lowest that a search found in this cell.", "Its Fermi level lies about 0.6 eV below a gap of about 2.2 eV, with 4 holes between them for every 30 atoms.", "The crystal comes out as a metal with its U, which suits insulators: a U favours moments, and an order of charges or orbitals that would open a gap can be missed."]}, "run_times": {"relaxation_and_ground_state": ["The learned potential PET-OMat, first guess at the structure, which DFT may not use (15 atoms): 12 s on 4 vCPUs (AMD EPYC).", "r²SCAN+U+rVV10 single point, 8 runs (spin-polarised): from 16 s (30 atoms, 9 k-points, light settings) to 34 s (15 atoms, 18 k-points) on 4 vCPUs (Intel Xeon), summing to 3.3 min.", "r²SCAN+U+rVV10 single point, 14 runs (spin-polarised, light settings): from 10 s (30 atoms, 50 k-points) to 86 s (30 atoms, 72 k-points) on 16 vCPUs, summing to 5.8 min.", "r²SCAN+U+rVV10 search for the lowest filling of the orbitals, 2 runs (spin-polarised, light settings): 32 s (30 atoms, 4 k-points) and 37 s (15 atoms, 9 k-points) on 4 vCPUs (Intel Xeon).", "r²SCAN+U+rVV10 relaxation, 3 runs (spin-polarised): from 31 s (15 atoms, 100 k-points, 7 steps) to 52 s (30 atoms, 144 k-points, 4 steps) on 16 vCPUs (Intel Xeon), summing to 2.0 min.", "r²SCAN+U+rVV10 single point with band energies (30 atoms, 144 k-points, bands at 51 k-points, spin-polarised): 99 s on 16 vCPUs (AMD EPYC).", "Together these used 2.8 vCPU-hours."]}}